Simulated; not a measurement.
{"formula": "Mn3SiO4F2", "space_group": "Pnma", "property": "dielectric response", "method": {"name": "r²SCAN+U (U = 1.7 eV on Mn) finite displacements for the vibrations and the Born charges, by forces and Berry phases, and HSE06 perturbation theory for the electronic permittivity, at 0 K, in its magnetic order", "program": "dft", "known_error": "In our tests of this method on magnetic insulators in which HSE06 gave a value, most of them with a U, the electronic permittivity was typically 5% from the measured one (12 crystals, whose mean errors reached 10%), and the static one typically 7% (15, many measured at room temperature, whose mean errors reached 21%)."}, "notes": ["Perturbation theory here doesn't take r²SCAN with spin, so the electronic permittivity is HSE06's, on the same structure.", "The indices and the reflectance, at normal incidence, hold well below the gap and above the vibrations, and the polarisability is by Clausius and Mossotti's relation. A single permittivity is a mean over directions, and the single index and the reflectance follow from the mean electronic permittivity. The principal indices are listed lowest first, and the birefringence is their spread.", "Tensors have x along a and y in the plane of a and b, and a Born tensor is that of the atom at its site's listed position, with a row for each direction of the field. An element's sites are numbered in the structure's order.", "The listed frequencies are harmonic, at Γ and transverse, with each degenerate set given once. Stability away from Γ wasn't calculated.", "The remaining notes are on the crystal's structure and ground state.", "In our tests on oxides of divalent Mn or Ni, the gap in r²SCAN with a U was mostly too narrow, by up to 1.8 eV.", "r²SCAN+U can choose the wrong magnetic order, or give one to a crystal that really has none."], "structure": {"cell": {"a": 10.789, "b": 9.195, "c": 4.87}, "sites": [["Mn", "4c", 0.088, 0.25, 0.0062], ["Mn", "8d", 0.1375, 0.5695, 0.486], ["Si", "4c", 0.2787, 0.25, 0.4218], ["O", "4c", 0.2767, 0.25, 0.754], ["O", "4c", 0.4178, 0.25, 0.2849], ["O", "8d", 0.2091, 0.1096, 0.2794], ["F", "8d", 0.0323, 0.0831, 0.7326]], "relaxed_in": "r²SCAN+U (U = 1.7 eV on Mn)", "starting_structure": "a calculated one from the Materials Project"}, "values": {"static_permittivity": 8.78, "electronic_permittivity": 2.9, "ionic_permittivity": 5.89, "refractive_index": 1.7, "principal_refractive_indices": [1.692, 1.701, 1.713], "birefringence": 0.02, "reflectance_below_the_gap": 0.067, "electronic_polarisability_Å3_per_formula_unit": 11.2, "static_permittivity_tensor": [[8.86, 0, 0], [0, 9.02, 0], [0, 0, 8.47]], "electronic_permittivity_tensor": [[2.86, 0, 0], [0, 2.89, 0], [0, 0, 2.93]], "born_charges_e": [{"site": "Mn1", "mean": 2.39, "tensor": [[2.7, 0, 0.07], [0, 2.08, 0], [0.08, 0, 2.38]]}, {"site": "Mn2", "mean": 2.34, "tensor": [[2.25, 0.1, 0.02], [0.09, 2.54, 0.18], [0, 0.13, 2.23]]}, {"site": "Si", "mean": 2.93, "tensor": [[2.69, 0, -0.02], [0, 2.75, 0], [0.02, 0, 3.37]]}, {"site": "O1", "mean": -1.87, "tensor": [[-1.43, 0, -0.01], [0, -1.6, 0], [-0.05, 0, -2.59]]}, {"site": "O2", "mean": -1.84, "tensor": [[-2.31, 0, -0.04], [0, -1.48, 0], [-0.06, 0, -1.75]]}, {"site": "O3", "mean": -1.87, "tensor": [[-1.67, -0.27, 0], [-0.27, -2.18, -0.01], [0, 0.02, -1.74]]}, {"site": "F", "mean": -1.28, "tensor": [[-1.41, 0.05, -0.14], [0.05, -1.23, -0.4], [-0.14, -0.4, -1.19]]}], "infrared_active_frequencies_cm-1": [102, 114, 116, 123, 133, 141, 155, 171, 184, 186, 191, 196, 217, 220, 232, 254, 256, 270, 272, 281, 295, 308, 312, 321, 323, 333, 342, 362, 363, 430, 435, 436, 507, 517, 518, 561, 575, 831, 833, 853, 874, 900, 946, 953], "permittivity_that_each_adds": [0.09, 0.01, 0.39, 0.35, 0.27, 0.01, 0.12, 0.0, 0.09, 0.01, 0.03, 0.03, 0.87, 0.02, 0.01, 0.07, 0.16, 0.66, 0.99, 0.17, 0.0, 0.0, 0.13, 0.36, 0.03, 0.07, 0.16, 0.01, 0.02, 0.04, 0.1, 0.02, 0.05, 0.0, 0.04, 0.12, 0.0, 0.0, 0.0, 0.14, 0.12, 0.01, 0.11, 0.0], "other_optical_frequencies_cm-1": [65, 74, 88, 101, 105, 106, 111, 111, 123, 130, 131, 135, 145, 150, 158, 163, 170, 172, 174, 176, 184, 185, 189, 190, 204, 210, 229, 231, 236, 245, 251, 259, 268, 268, 269, 273, 282, 287, 292, 293, 298, 303, 307, 315, 316, 326, 335, 336, 370, 375, 379, 381, 415, 416, 418, 429, 442, 511, 513, 513, 519, 523, 555, 580, 830, 836, 855, 870, 892, 907, 918, 943, 952], "highest_polar_longitudinal_frequency_cm-1": 1012}, "ground_state": {"method": "r²SCAN+U", "program": "dft", "energy_above_hull_meV_per_atom": 0, "magnetic_order": "antiferromagnetic"}, "notes_on_the_results": {"notes": ["Of the 5.89 that the ions add to the mean permittivity, 0.99 comes from the vibration at 272 cm⁻¹ (kinetic energy 49% Mn, 30% O and 15% F), 0.87 from that at 217 cm⁻¹ (53% Mn, 30% O and 11% F) and 0.66 from that at 270 cm⁻¹ (55% O, 28% Mn and 17% Si). The lowest vibration that adds 0.1 or more is at 116 cm⁻¹ (39% F, 32% Mn and 20% O), and adds 0.39. The polar vibrations' mean frequency, weighted by what each adds and taken over inverse squares, is 208 cm⁻¹. That leaves out those under 116 cm⁻¹, which together add only 0.10.", "The lowest optical vibration's kinetic energy is 59% Mn, 24% O and 12% Si, and the highest one's 55% O and 45% Si.", "The structure's symmetry forbids piezoelectricity.", "For comparison, the crystal was relaxed again and calculated wholly in PBEsol, with a U of 3.9 eV on Mn. Its volume there is 0.5% larger. That gives a mean electronic permittivity of 3.19 and a static one of 9.40, with the lowest vibration at 63 cm⁻¹. That relaxation, and any run in PBEsol with phonons or Berry phases, count in this record's times, but not in its values."]}, "run_times": {"this_property": ["r²SCAN+U finite-difference Γ-point phonons with their ground state (40 atoms, 24 k-points, spin-polarised): 58 min on 16 vCPUs (AMD EPYC).", "r²SCAN+U single point with Berry-phase polarisation, 35 runs (40 atoms, 45 k-points, spin-polarised): 2.2 to 14 min each on 16 vCPUs (AMD EPYC), summing to 3.2 h.", "HSE06 single point (40 atoms, 6 k-points, spin-polarised): 48 s on 16 vCPUs (AMD EPYC).", "HSE06 DFPT permittivity and Born charges with their ground state (40 atoms, 6 k-points, spin-polarised): 16 min on 32 vCPUs (AMD EPYC).", "PBEsol+U single point, 2 runs (40 atoms, spin-polarised): 14 s (24 k-points) and 33 s (84 k-points) on 16 vCPUs (AMD EPYC).", "PBEsol+U relaxation (40 atoms, 24 k-points, spin-polarised, 5 steps): 22 s on 16 vCPUs (AMD EPYC).", "PBEsol+U single point with band energies, 2 runs (40 atoms, 84 k-points, spin-polarised): 38 s (bands at 5 k-points) and 57 s (bands at 74 k-points) on 16 vCPUs (AMD EPYC).", "PBEsol+U DFPT Γ-point phonons, permittivity and Born charges with their ground state (40 atoms, 36 k-points, 96-point k-mesh for the field's response in a reduced basis, spin-polarised): 93 min on 16 vCPUs (AMD EPYC).", "Together these used 101 vCPU-hours."]}}